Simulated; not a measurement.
{"formula": "Ba2Rh3AuSn4", "space_group": "P-4m2", "property": "orbital make-up of the electronic states", "method": {"name": "r²SCAN, with Löwdin's projections of the states", "program": "our DFT code", "known_error": "In our tests on 61 crystals, our DFT code and VASP agreed within 0.05 eV on a centre and 1 point on a share nine times in ten, but another choice of orbitals often changes a share by 10 to 60% of itself, and typically moves a centre by 0.1 eV, or by 0.3 for an early metal's d and 0.7 for a metal's p."}, "notes": ["Our DFT code projects the states on free atoms' orbitals, made orthogonal by Löwdin's method, and our own script averages over energy, so counts and shares are approximate.", "A shell's centre is the mean energy of the middle 80% of its filled states, over all its element's atoms, and its marks are the means around their 10% and 90% points. Its count includes its share of the bonds, so a formally empty shell has one too.", "Energies are from the Fermi level, and states are counted down to −12 eV, or −17 for Ba 5p, Sn 5s and Sn 5p. A shell may have gaps between its marks, so its centre is a mean and needn't be a level. Weight in a distant band can pull a mark far out, and the centre too.", "Densities of states are of both spins, and are converged to about 5%, except beside narrow peaks and in dips. Those at the Fermi level are averaged over about 0.1 eV, so beside a steep edge they take in its tail.", "The rest of the states lies in shells that aren't named, such as most elements' outer s, or in no orbital, as between the atoms. Most metals' empty p shells aren't projected on, so their neighbours' counts and shares take in part of that weight.", "The empty d shell of Ba is projected on for the shares, and not for the counts.", "The d shell of Ba is wide enough to take in part of the neighbours' states, so its weight at the Fermi level can be too high.", "These states are calculated without spin–orbit coupling, which would split Au 5d, Ba 5p and Sn 5p."], "structure": {"cell": {"a": 4.759, "c": 10.625}, "sites": [["Ba", "2g", 0, 0.5, 0.2452], ["Rh", "1a", 0, 0, 0], ["Rh", "2g", 0, 0.5, 0.6212], ["Au", "1b", 0.5, 0.5, 0], ["Sn", "1c", 0.5, 0.5, 0.5], ["Sn", "1d", 0, 0, 0.5], ["Sn", "2g", 0, 0.5, 0.8728]], "relaxed_in": "r²SCAN", "starting_structure": "a calculated one from the Alexandria database"}, "values": {"filled_shells": {"Ba 5p": {"electrons_per_atom": 6.0, "centre_eV": -13.36, "lower_mark_eV": -13.5, "upper_mark_eV": -12.5}, "Rh 4d": {"electrons_per_atom": 8.6, "centre_eV": -2.01, "lower_mark_eV": -3.5, "upper_mark_eV": -0.8}, "Au 5d": {"electrons_per_atom": 9.7, "centre_eV": -5.04, "lower_mark_eV": -5.8, "upper_mark_eV": -3.7}, "Sn 5s": {"electrons_per_atom": 1.5, "centre_eV": -7.51, "lower_mark_eV": -8.9, "upper_mark_eV": -2.9}, "Sn 5p": {"electrons_per_atom": 2.8, "centre_eV": -2.75, "lower_mark_eV": -6.1, "upper_mark_eV": -0.4}}, "states_at_the_fermi_level_per_eV_per_atom": 0.62, "mean_states_per_eV_per_atom_in_ranges_from_the_fermi_level": {"−1.5 to 0 eV": 0.72, "−0.3 to 0 eV": 0.7, "0 to 0.3 eV": 0.61, "0 to 1.5 eV": 0.49}, "shares_at_the_fermi_level_percent": {"Sn 5p": 36, "Rh 4d": 33, "Ba 5d": 18, "Sn 5s": 4, "Au 5d": 2, "the rest": 7}, "states_at_the_fermi_level_per_eV_per_atom_of_its_element": {"Ba 5d": 0.55, "Rh 4d": 0.7, "Au 5d": 0.12, "Sn 5s": 0.056, "Sn 5p": 0.56}}, "ground_state": {"method": "r²SCAN", "program": "our DFT code", "energy_above_hull_meV_per_atom": 62, "magnetic_order": "none"}, "notes_on_the_results": {"notes": ["Within 1.5 eV of the Fermi level the density of states, per eV and atom and averaged over about 0.1 eV, is highest (1.39) at the lower end of that range. Within 1.5 eV of the Fermi level it is lowest (0.40) at the upper end of that range."]}, "run_times": {"this_property": ["Our DFT code, r²SCAN single point with density of states, 2 runs (10 atoms, 256 k-points, 1,372-point k-mesh for the density of states): 38 to 42 s each on 16 vCPUs (AMD EPYC).", "Of these, the runs added for the analysis of the shells (methods run: r²SCAN) used 11 vCPU-minutes.", "Of these, the runs added for the analysis of the Fermi level (methods run: r²SCAN) used 10 vCPU-minutes.", "A calculation may also rest on runs that weren't added for it."]}}